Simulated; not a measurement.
{"formula": "Cs2SrNpO6", "space_group": "Fm-3m", "property": "relaxed structure and formation energy", "method": {"name": "r²SCAN", "program": "dft", "known_error": "On compounds of Pa to Cm in our tests, with or without rVV10, it missed over 50 measured formation enthalpies by 0.07 to 0.08 eV per atom and 147 volumes by 2.2% on average."}, "notes": ["A learned potential took the relaxation's first steps, and DFT finished it. No distortion of lower symmetry was looked for, except any that an order of spins or orbitals brings, so the crystal may be unstable against one.", "The values with spin–orbit coupling rest on a further run, with no atom moved and the spins started along c. All the others leave it out. With Pa to Cm we haven't tested the coupling's effect on the formation energy against measurement, and it can differ much between functionals and between programs.", "The hull is built from a list of measured and predicted phases of these elements, in the same method. Most of those were relaxed by a learned potential and then loosely by DFT, which in a few left the potential's cell as it was.", "In our tests the cohesive energies of Th to Cm missed by up to 1 eV per atom.", "The states at the Fermi level are averaged over about 0.1 eV.", "The formation energy is relative to bcc Cs, fcc Sr (ferromagnetic in r²SCAN, unlike the real metal; the moments lower that metal by about 8 meV per Sr atom), α-Np and O₂ molecules.", "Our list of phases has no other structure of this formula, so none was compared.", "Neptunium has no stable isotope, so this crystal is radioactive.", "Without a U, r²SCAN can turn an insulating oxide or halide with moments into a metal.", "r²SCAN can give a metal moments that are too large, or that the real one lacks, and can choose the wrong order."], "caution": "Some of these results are doubtful; see the notes after them.", "structure": {"cell": {"a": 9.04}, "sites": [["Cs", "8c", 0.25, 0.25, 0.25], ["Sr", "4a", 0, 0, 0], ["Np", "4b", 0.5, 0.5, 0.5], ["O", "24e", 0.2795, 0, 0]], "relaxed_in": "r²SCAN", "before_relaxation": {"source": "a calculated one from the Alexandria database", "space_group": "Fm-3m", "cell": {"a": 9.139}, "sites": [["Cs", "8c", 0.25, 0.25, 0.25], ["Sr", "4a", 0, 0, 0], ["Np", "4b", 0.5, 0.5, 0.5], ["O", "24e", 0.2796, 0, 0]]}}, "values": {"formation_energy_eV_per_atom": -2.443, "energy_above_hull_meV_per_atom": 95, "cohesive_energy_eV_per_atom": 4.9, "band_gap_eV": 0.0, "states_at_fermi_level_per_eV_per_atom": 1.06, "unenhanced_sommerfeld_coefficient_mJ_per_K2_per_mol_of_atoms": 2.51, "density_g_per_cm3": 6.17, "volume_Å3_per_atom": 18.47, "magnetic_order": "ferromagnetic", "kind_of_order_is_decided_in_this_method": false, "net_moment_μB_per_formula_unit": 1.0, "formation_energy_with_spin_orbit_eV_per_atom": -2.515, "band_gap_with_spin_orbit_eV": 0.0, "states_at_fermi_level_with_spin_orbit_per_eV_per_atom": 0.79, "dimensions_of_bonding": 3, "is_polar": false, "nearest_neighbours_Å": {"Np–O": 1.99, "Sr–O": 2.53, "Cs–O": 3.21}, "neighbours": {"Cs": "12 O at 3.21 Å [CsO₁₂ cuboctahedron]", "Sr": "6 O at 2.53 Å [SrO₆ octahedron]", "Np": "6 O at 1.99 Å [NpO₆ octahedron]", "O": "1 Np at 1.99 Å, 1 Sr at 2.53 Å and 4 Cs at 3.21 Å"}, "shortest_distances_of_other_pairs_Å": {"Cs–Sr": 3.91, "Cs–Np": 3.91}, "lowest_mixture_of_other_formulas": [{"formula": "Cs2NpO4", "space_group": "I4/mmm", "share_of_atoms": 0.467, "formation_energy_eV_per_atom": -2.701, "structure_is_from": "the Materials Project"}, {"formula": "Sr3NpO6", "space_group": "R-3", "share_of_atoms": 0.333, "formation_energy_eV_per_atom": -3.258, "structure_is_from": "Alexandria"}, {"formula": "CsO2", "space_group": "C2/c", "share_of_atoms": 0.2, "formation_energy_eV_per_atom": -0.957, "structure_is_from": "our own calculations"}], "energy_above_that_mixture_meV_per_atom": 95}, "notes_on_the_results": {"notes": ["Through its 6 O, Sr shares corners with 6 Np. Through its 6 O, Np shares corners with 6 Sr. That count leaves out Cs.", "The magnetic order is undecided, since the lowest states are too close to rank with confidence.", "Spin–orbit coupling's change in the states at the Fermi level is so large that it may come from a sharp peak in the density of states, and is then unreliable."]}, "run_times": {"relaxation_and_ground_state": ["The learned potential PET-OMat, first guess at the structure, which DFT may not use (10 atoms): 10 s on 4 vCPUs (Intel Xeon).", "r²SCAN single point, 15 runs: from 5 s (10 atoms, 5×5×5 k-mesh, light settings) to 1.8 min (10 atoms, 5×5×5 k-mesh, spin-polarised, light settings) on 4 vCPUs (Intel Xeon), summing to 11 min.", "r²SCAN single point (20 atoms, 256 k-points, spin-polarised): 37 s on 16 vCPUs (Intel Xeon).", "r²SCAN relaxation, 2 runs (spin-polarised): 20 s (10 atoms, 6×6×6 k-mesh, 4 steps) and 2.5 min (20 atoms, 256 k-points, 5 steps) on 16 vCPUs (Intel Xeon).", "r²SCAN single point with band energies, 2 runs (10 atoms, 8×8×8 k-mesh, spin-polarised): 12 s (bands at 27 k-points) and 17 s (bands at 68 k-points) on 16 vCPUs (Intel Xeon).", "r²SCAN single point with density of states (10 atoms, 5×5×5 k-mesh, 10×10×10 k-mesh for the density of states, spin-polarised): 29 s on 4 vCPUs (Intel Xeon).", "r²SCAN+SOC single point with density of states (10 atoms, 5×5×5 k-mesh, 10×10×10 k-mesh for the density of states): 2.2 min on 16 vCPUs (Intel Xeon).", "Together these used 2.4 vCPU-hours."]}}